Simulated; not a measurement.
{"formula": "BaLa2MnS5", "space_group": "I4/mcm", "property": "band gap and magnetic moments under pressure", "method": {"name": "r²SCAN, from cells of slightly less and more volume with the shape and atoms relaxed, at 0 K", "program": "dft", "known_error": "In our tests of r²SCAN on nine mostly stiff crystals without moments, the gap's dE/d ln V was on average 1.0 eV from the measured one and its dE/dP 7 meV per GPa, though a soft crystal's error per GPa can be many times that, and those tests say nothing of a magnet's slopes."}, "notes": ["The remaining notes are on the crystal's structure and ground state.", "r²SCAN can choose the wrong magnetic order, or give one to a crystal that really has none."], "caution": "The crystal's structure or ground state is in some doubt; see the notes after the results.", "structure": {"cell": {"a": 8.023, "c": 13.817}, "sites": [["Ba", "4a", 0, 0, 0.25], ["La", "8h", 0.1627, 0.6627, 0], ["Mn", "4b", 0, 0.5, 0.25], ["S", "4c", 0, 0, 0], ["S", "16l", 0.1514, 0.6514, 0.3646]], "relaxed_in": "r²SCAN", "starting_structure": "a measured one from the Crystallography Open Database"}, "values": {"gap_slope_with_pressure_meV_per_GPa": -43.2, "gap_slope_with_log_volume_eV": 2.55, "least_direct_gap_slope_with_log_volume_eV": 1.75, "log_moment_slope_with_log_volume": 0.09, "hydrostatic_bulk_modulus_GPa": 59.1}, "ground_state": {"method": "r²SCAN", "program": "dft", "energy_above_hull_meV_per_atom": 0, "band_gap_eV": 1.59, "magnetic_order": "antiferromagnetic"}, "notes_on_the_results": {"notes": ["With 2% less and more volume (steps of 0.02 in ln V), and the shape and atoms relaxed, in the same magnetic order, the pressure changes by +1.23 and −1.14 GPa, which is a bulk modulus of 59.1 GPa. Each 1% of volume changes a by 0.33% and c by 0.34%.", "The r²SCAN gap changes by −51 meV when squeezed and by +51 meV when stretched, so dE/d ln V is 2.55 eV and dE/dP is −43.2 meV per GPa.", "The least direct gap changes by −35 meV when squeezed and by +35 meV when stretched, so its dE/d ln V is 1.75 eV and its dE/dP is −29.6 meV per GPa.", "The integral of the spin density's size, which is 0.55 μB per atom, changes by −0.18% when squeezed and by +0.16% when stretched, so d ln m/d ln V is 0.09.", "The remaining notes are on the crystal's structure and ground state.", "Without a U, the gap in r²SCAN of a compound with moments on an open d shell can be several times too narrow."]}, "run_times": {"this_property": ["r²SCAN relaxation in a fixed cell, 5 runs (18 atoms, 5×5×5 k-mesh, spin-polarised): from 22 s (1 step) to 50 s (4 steps) on 16 vCPUs (AMD EPYC), summing to 2.9 min.", "r²SCAN single point with band energies, 3 runs (18 atoms, 5×5×5 k-mesh, bands at 32 k-points, spin-polarised): 27 to 33 s each on 16 vCPUs (AMD EPYC), summing to 88 s.", "Together these used 69 vCPU-minutes."]}}